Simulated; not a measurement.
{"formula": "Cu2Ti3W(PO4)6", "space_group": "P1", "property": "effective masses", "method": {"name": "r²SCAN+U without spin–orbit coupling or phonons, as the bare bands' conductivity masses, averaged over each edge's carriers at 300 K", "program": "The DFT code and BoltzTraP2 26.3.1"}, "notes": ["A carrier's mass is the harmonic mean over directions.", "The distance to the next band is the least at one k-point, among the states within 0.1 eV of the edge.", "A density-of-states mass is that of one band with both spins which would hold as many carriers.", "Spin–orbit coupling on its heavy atoms can change the masses markedly.", "The moments are held in their order, which a real crystal may have lost at 300 K. Another order, even of nearly the same energy, can halve or double a heavy mass.", "Values are capped at 50 mₑ. A heavier mass is only rough, and the interpolation's noise can make it far too light.", "These masses can depend strongly on the U, and with the same U two codes differed by a quarter in one of our tests. Real carriers in such a crystal may hop as small polarons, which are left out.", "Coordinates of k are in the reciprocal axes of the conventional cell.", "The remaining notes are on the crystal's structure and ground state.", "r²SCAN binds monovalent Cu in oxides too weakly against divalent Cu and the metal, by about 0.1 eV for each Cu atom in our test against measurement. So it makes Cu₂O unstable against CuO and Cu, though the real one is stable.", "The gap in r²SCAN+U may be too narrow, but a U on Mo or W can also open a gap in a crystal that is really a metal.", "The magnetic orders were compared without spin–orbit coupling, which is strong on W, and can change which is lowest.", "r²SCAN+U can choose the wrong magnetic order, or give one to a crystal that really has none.", "With a U, an order of the d orbitals can distort a crystal far more than it really does."], "caution": "Some of these results are doubtful; see the notes after them.", "values": {"electron_mass_mₑ": 38, "electron_masses_by_direction_mₑ": {"at 13° from [10−1]": 24, "at 6° from [111]": "over 50", "at 18° from [1−10]": "over 50"}, "electron_density_of_states_mass_mₑ": 18, "effective_density_of_conduction_states_at_300_K_per_cm3": 1.9e+21, "conduction_bottom_at": "near k = (0, 0.2, −0.13)", "distance_to_the_next_conduction_band_of_its_spin_eV": 0.0, "distance_to_the_conduction_bottom_of_the_other_spin_eV": 0.03, "hole_mass_mₑ": "over 50", "hole_masses_by_direction_mₑ": {"at 11° from c": "over 50", "at 21° from a": "over 50", "at 10° from the normal to the ac plane": "over 50"}, "hole_density_of_states_mass_mₑ": 14, "effective_density_of_valence_states_at_300_K_per_cm3": 1.3e+21, "valence_top_at": "zone-boundary point k = (0, 0, 0.5)", "distance_to_the_next_valence_band_of_its_spin_eV": 0.06, "distance_to_the_valence_top_of_the_other_spin_eV": 0.03}, "structure": {"cell": {"a": 8.637, "b": 8.64, "c": 8.705, "alpha": 60.25, "beta": 60.41, "gamma": 60.25}, "sites": [["Cu", "1a", 0, 0, 0], ["Cu", "1a", 0.267, 0.7408, 0.517], ["Ti", "1a", 0.2103, 0.4517, 0.932], ["Ti", "1a", 0.4946, 0.7382, 0.0797], ["Ti", "1a", 0.9793, 0.2539, 0.5822], ["W", "1a", 0.7028, 0.9651, 0.4257], ["P", "1a", 0.1068, 0.6304, 0.2577], ["P", "1a", 0.3111, 0.1418, 0.756], ["P", "1a", 0.3791, 0.0686, 0.256], ["P", "1a", 0.5961, 0.5649, 0.7554], ["P", "1a", 0.8114, 0.3593, 0.2534], ["P", "1a", 0.8829, 0.8548, 0.7579], ["O", "1a", 0.0519, 0.4795, 0.4442], ["O", "1a", 0.0764, 0.6928, 0.7606], ["O", "1a", 0.1255, 0.1452, 0.7609], ["O", "1a", 0.1583, 0.5766, 0.0924], ["O", "1a", 0.2124, 0.1169, 0.4248], ["O", "1a", 0.2692, 0.329, 0.7692], ["O", "1a", 0.2689, 0.6677, 0.2451], ["O", "1a", 0.3514, 0.2185, 0.0723], ["O", "1a", 0.36, 0.9733, 0.9255], ["O", "1a", 0.3961, 0.8752, 0.2671], ["O", "1a", 0.4284, 0.5379, 0.7668], ["O", "1a", 0.466, 0.1267, 0.573], ["O", "1a", 0.5545, 0.6065, 0.9266], ["O", "1a", 0.5661, 0.0463, 0.2561], ["O", "1a", 0.6257, 0.5209, 0.2441], ["O", "1a", 0.6359, 0.7305, 0.5765], ["O", "1a", 0.7249, 0.8037, 0.9377], ["O", "1a", 0.7677, 0.385, 0.7478], ["O", "1a", 0.8024, 0.1811, 0.264], ["O", "1a", 0.8449, 0.3245, 0.427], ["O", "1a", 0.853, 0.8824, 0.5859], ["O", "1a", 0.9028, 0.0299, 0.7394], ["O", "1a", 0.937, 0.8202, 0.2422], ["O", "1a", 0.9754, 0.4061, 0.0777]], "relaxed_in": "r²SCAN+U (U = 1.4 eV on Ti and 3 eV on W)", "starting_structure": "a calculated one from the Materials Project"}, "ground_state": {"method": "r²SCAN+U", "program": "dft", "energy_above_hull_meV_per_atom": 42, "magnetic_order": "ferromagnetic", "kind_of_order_is_decided_in_this_method": false}, "notes_on_the_results": {"notes": ["Electrons, whose edge lies at a point near k = (0, 0.2, −0.13): 23.9 mₑ at 13° from [10−1], 50 at 6° from [111] and 57 at 18° from [1−10], with a harmonic mean of 38.0. Their density-of-states mass, that of one band with both spins which would hold as many carriers as all their valleys do, is 17.6 mₑ. At the edge's own wavevector, the next band of its spin lies 0.06 eV higher. Among the states within 0.1 eV of the edge, that vertical distance falls to zero. The other spin's edge lies about 0.03 eV higher.", "Holes, whose edge lies at the zone-boundary point k = (0, 0, 0.5): 60 mₑ at 11° from c, 68 at 21° from a and 240 at 10° from the normal to the ac plane, with a harmonic mean of 84. Their density-of-states mass, that of one band with both spins which would hold as many carriers as all their valleys do, is 13.6 mₑ. At the edge's own wavevector, the next band of its spin lies 0.11 eV lower. Among the states within 0.1 eV of the edge, that vertical distance falls to about 0.06 eV. The other spin's edge lies about 0.03 eV lower.", "A check of the slopes at some points suggests that the interpolation makes the electrons about 13% too heavy.", "The remaining notes are on the crystal's structure and ground state.", "The crystal's relaxation moved far from the starting structure.", "The crystal's relaxation began in space group R3 with 36 atoms in the primitive cell, and didn't keep that symmetry.", "The magnetic order is undecided, since the lowest states are too close to rank with confidence. The spins lie 8.6 Å or more apart and hardly couple, so they would be paramagnetic at all but the lowest temperatures."], "on_the_method": {"known_error": "We have no test on magnets or on bands as narrow as its electrons' and holes', whose masses depend strongly on the functional and the U, and whose real carriers often hop as small polarons."}}, "run_times": {"this_property": ["r²SCAN+U single point with band energies, 6 runs (36 atoms, 120 k-points, spin-polarised): from 1.9 min (bands at 63 k-points) to 5.7 min (bands at 320 k-points) on 16 vCPUs (AMD EPYC), summing to 22 min.", "BoltzTraP2, band interpolation and Boltzmann transport (36 atoms, 27 bands, 381 irreducible k-points): 11 s on 4 vCPUs (Intel Xeon).", "Together these used 5.8 vCPU-hours."]}}